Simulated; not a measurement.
{"formula": "La6Ag2Zn", "space_group": "P-3m1", "property": "optical response and colour of a metal", "method": {"name": "r²SCAN", "program": "dft", "known_error": "In our tests on 21 metals, its reflectance near 633 nm missed the measured one by 4 percentage points in the median, but by 19 to 28 in copper, TiN and AuAl₂, and in an earlier test by 38 in VN."}, "notes": ["The spectrum is that of independent particles, without local fields or spin–orbit coupling. The free electrons' damping isn't calculated, but taken as 0.1 eV. The transitions between bands are smeared by 0.1 eV, and their lifetimes, which would smooth peaks and dips, are left out.", "A reflectance is a flat surface's at normal incidence, and the colour is that of its mirror reflection in daylight. They and ε are means over polarisations. The film is free-standing and has that mean ε, and the sunlight is AM1.5G. The sphere is far smaller than the wavelength, and a value for a range is a mean over photon energy.", "r²SCAN puts the filled d bands of Ag too high, so any transitions from them begin too low, in a true metal by some tenths of an eV. r²SCAN misplaces the f levels of La, so the transitions from or to them are unreliable.", "The lowest plasmon is taken as the first energy at which ε₁ rises through zero with an ε₂ under 2, or under 5 if that zero is sharp. The strongest peak of energy loss can lie far higher. Over 8 eV ε₁ often grazes zero, so the plasmon can be many eV wide, and another zero could have counted. Its energy hasn't been tested against measurement."], "structure": {"cell": {"a": 5.531, "c": 10.362}, "sites": [["La", "2c", 0, 0, 0.3139], ["La", "2d", "1/3", "2/3", 0.1101], ["La", "2d", "1/3", "2/3", 0.4974], ["Ag", "2d", "1/3", "2/3", 0.8017], ["Zn", "1a", 0, 0, 0]], "relaxed_in": "r²SCAN", "starting_structure": "a calculated one from the Alexandria database"}, "values": {"unscreened_plasma_energy_of_free_electrons_eV": 3.09, "least_unscreened_plasma_energy_over_polarisations_eV": 2.86, "polarisation_of_plasmon_and_onset": "across c", "lowest_plasmon_eV": 10.56, "interband_onset_eV": null, "reflectance_percent": {"450 nm": 60, "550 nm": 67, "633 nm": 66, "650 nm": 66}, "permittivity_at_633_nm": {"ε1": -11, "ε2": 21}, "interband_ε2": {"0.5 eV": 94, "0.75 eV": 49, "1 eV": 34, "1.25 eV": 32, "1.5 eV": 28, "2 eV": 20, "3 eV": 8.3, "5 eV": 4.7}, "plasmonic_quality_−ε1/ε2_at_633_nm": 0.51, "colour_CIELAB": {"L*": 85, "a*": -3, "b*": 6, "C*": 6}, "sunlight_absorbed_by_an_opaque_piece_percent": 34, "daylight_through_a_10_nm_film_percent": 24, "width_of_hyperbolic_range_eV": 0.0, "absorption_of_a_small_sphere_in_water_um2_per_um3": {"400 to 700 nm": 21, "700 to 1350 nm": 4.7}, "mean_interband_ε2_from_800_to_2500_nm": 42}, "ground_state": {"method": "r²SCAN", "program": "dft", "energy_above_hull_meV_per_atom": 59, "magnetic_order": "none"}, "notes_on_the_results": {"notes": ["The free electrons' plasma energy is 3.09 eV (3.2 across c and 2.9 along c). The plasmon is given for light polarised across c, where the crystal conducts best. With the transitions between bands, the lowest plasmon lies at 10.56 eV, where that polarisation's ε₁ rises through zero and ε₂, with the free electrons' part, is 0.54.", "For light polarised across c, the ε₂ of the transitions between bands is already over 1 at 0.3 eV, the lowest energy that is looked at, so no onset is given. A clear window, in which it stays under 1 just above the plasmon, is looked for only where the plasmon lies under 5 eV.", "At 633 nm, depending on the polarisation, it reflects 63% across c and 72% along c, a contrast of 9 points.", "The absorption of a small sphere of it in water has no strong, clear peak between 0.5 and 5 eV, but rises to 109 μm² per μm³ by 5 eV. The sphere's plasmon needs ε₁ near −3.5 and a small ε₂."]}, "run_times": {"this_property": ["r²SCAN single point with independent-particle optics (9 atoms, 243 k-points, 206 bands, k·p interpolation between the k-points): 89 s on 4 vCPUs (AMD EPYC)."]}}